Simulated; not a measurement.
{"formula": "MoPt6Zn", "space_group": "P4/mmm", "property": "magnetic moments under pressure", "method": {"name": "r²SCAN, from cells of slightly less and more volume with the shape and atoms relaxed, at 0 K", "program": "dft", "known_error": "In our tests of r²SCAN on three strongly magnetic metals, the net moment's fall with pressure was within 12% of the measured one in two of them, but three times too small in YFe₂, and in 29 crystals whose d ln m/d ln V was 1 or more, another meta-GGA found no magnetic order in half, and typically differed by a factor of two in the rest."}, "notes": ["The values leave out spin–orbit coupling.", "The remaining notes are on the crystal's structure and ground state.", "r²SCAN can give a metal moments that are too large, or that the real one lacks, and can choose the wrong order."], "values": {"log_moment_slope_with_log_volume": 2.31, "hydrostatic_bulk_modulus_GPa": 255}, "structure": {"cell": {"a": 3.925, "c": 7.797}, "sites": [["Mo", "1a", 0, 0, 0], ["Pt", "1c", 0.5, 0.5, 0], ["Pt", "1d", 0.5, 0.5, 0.5], ["Pt", "4i", 0, 0.5, 0.2463], ["Zn", "1b", 0, 0, 0.5]], "relaxed_in": "r²SCAN", "starting_structure": "a calculated one, made by putting other elements into a structure from the Materials Project or the Crystallography Open Database and relaxing it with the learned potential PET-OMat"}, "ground_state": {"method": "r²SCAN", "program": "dft", "energy_above_hull_meV_per_atom": 0, "magnetic_order": "antiferromagnetic"}, "notes_on_the_results": {"notes": ["With 2% less and more volume (steps of 0.02 in ln V), and the shape and atoms relaxed, in the same magnetic order, the pressure changes by +5.39 and −4.83 GPa, which is a bulk modulus of 255 GPa. Each 1% of volume changes a by 0.33% and c by 0.34%.", "The integral of the spin density's size, which is 0.11 μB per atom, changes by −4.57% when squeezed and by +4.67% when stretched, so d ln m/d ln V is 2.31."]}, "run_times": {"this_property": ["r²SCAN relaxation in a fixed cell, 5 runs (16 atoms, 392 k-points, spin-polarised): from 28 s (1 step) to 63 s (3 steps) on 16 vCPUs (AMD EPYC), summing to 3.7 min."]}}